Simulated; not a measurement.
{"formula": "Ti2Pt", "space_group": "I4/mmm", "property": "relaxed structure and formation energy", "method": {"name": "r²SCAN", "program": "dft", "known_error": "On alloys and other crystals with few anions or none in our tests, it missed measured formation enthalpies by 0.05 eV per atom and volumes by 1.5% on average. Its competing phases and elements may have used any of our builds. Put on one zero, their energies agreed within 0.13 meV per atom in nine of ten, but about one magnetic run in fifty ended in another state."}, "notes": ["A learned potential took the relaxation's first steps, and DFT finished it. No distortion of lower symmetry was looked for, except any that an order of spins or orbitals brings, so the crystal may be unstable against one.", "The values with spin–orbit coupling rest on a further run, with no atom moved. All the others leave it out.", "The hull is built from a list of measured and predicted phases of these elements, in the same method. Most of those were relaxed by a learned potential and then loosely by DFT, which in a few left the potential's cell as it was.", "In our tests the cohesive energies of 22 transition metals missed by 0.4 eV per atom on average, and a compound carries its elements' errors in proportion.", "The states at the Fermi level are averaged over about 0.1 eV.", "The formation energy is relative to ω-Ti (lower in r²SCAN than its usual form) and fcc Pt."], "values": {"formation_energy_eV_per_atom": -0.756, "energy_above_hull_meV_per_atom": 53, "cohesive_energy_eV_per_atom": 5.77, "band_gap_eV": 0.0, "states_at_fermi_level_per_eV_per_atom": 0.52, "unenhanced_sommerfeld_coefficient_mJ_per_K2_per_mol_of_atoms": 1.22, "density_g_per_cm3": 10.15, "volume_Å3_per_atom": 15.86, "magnetic_order": "none", "formation_energy_with_spin_orbit_eV_per_atom": -0.751, "band_gap_with_spin_orbit_eV": 0.0, "states_at_fermi_level_with_spin_orbit_per_eV_per_atom": 0.52, "dimensions_of_bonding": 3, "is_polar": false, "nearest_neighbours_Å": {"Ti–Pt": 2.73}, "neighbours": {"Ti": "5 Pt (4 at 2.73 and 1 at 3.23 Å) and 9 Ti (4 at 2.77 and 5 at 3.15 Å)", "Pt": "10 Ti (8 at 2.73 and 2 at 3.23 Å) and 4 Pt at 3.15 Å"}, "lowest_mixture_of_other_formulas": [{"formula": "Ti5Pt3", "space_group": "P-4m2", "share_of_atoms": 0.667, "formation_energy_eV_per_atom": -0.866, "structure_is_by_analogy": true}, {"formula": "Ti3Pt", "space_group": "Pm-3n", "share_of_atoms": 0.333, "formation_energy_eV_per_atom": -0.694, "structure_is_from": "the Materials Project"}], "energy_above_that_mixture_meV_per_atom": 53}, "structure": {"cell": {"a": 3.147, "c": 9.609}, "sites": [["Ti", "4e", 0, 0, 0.3361], ["Pt", "2a", 0, 0, 0]], "relaxed_in": "r²SCAN", "before_relaxation": {"source": "a calculated one from the Alexandria database", "space_group": "I4/mmm", "cell": {"a": 3.157, "c": 9.663}, "sites": [["Ti", "4e", 0, 0, 0.3354], ["Pt", "2a", 0, 0, 0]]}}, "notes_on_the_results": {"notes": ["Another structure of this formula, one built by analogy with a form of Ti₂Ni, in space group Fd-3m, lies 9 meV per atom above the crystal.", "The relaxed crystal is itself among the listed phases, one built by analogy with a form of Ti₂Pd.", "No lower state came from starting with parallel spins."]}, "run_times": {"relaxation_and_ground_state": ["The learned potential PET-MAD, first guess at the structure, which DFT may not use (3 atoms): 13 s on 4 vCPUs (AMD EPYC).", "r²SCAN single point, 4 runs (3 atoms): from 5 s (200 k-points, spin-polarised) to 8 s (800 k-points, spin-polarised, light settings) on 4 vCPUs (AMD EPYC), summing to 26 s.", "r²SCAN relaxation (3 atoms, 800 k-points, 4 steps): 10 s on 4 vCPUs (AMD EPYC).", "r²SCAN relaxation (3 atoms, 4,608 k-points, 6 steps): 9 s on 16 vCPUs (AMD EPYC).", "r²SCAN single point with band energies (3 atoms, 972 k-points, bands at 387 k-points): 10 s on 4 vCPUs (AMD EPYC).", "r²SCAN single point with density of states (3 atoms, 3,087 k-points): 11 s on 4 vCPUs (AMD EPYC).", "r²SCAN+SOC single point with density of states (3 atoms, 3,087 k-points): 13 s on 16 vCPUs (AMD EPYC).", "Together these used 11 vCPU-minutes."]}}